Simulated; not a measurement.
{"formula": "Y6GaSe3S2", "space_group": "C2/m", "property": "electric field gradients and quadrupole couplings", "method": {"name": "r²SCAN", "program": "dft", "known_error": "In our tests on 74 crystals, 83 quadrupole couplings of various elements lay typically 10% from the measured ones, and within 25% four times in five, though small ones can be far off."}, "caution": "Some of these results are doubtful; see the notes after them.", "structure": {"cell": {"a": 6.973, "b": 12.08, "c": 7.075, "beta": 109.16}, "sites": [["Y", "4i", 0.2539, 0, 0.7667], ["Y", "8j", 0.2436, 0.1658, 0.2335], ["Ga", "2a", 0, 0, 0], ["Se", "2d", 0, 0.5, 0.5], ["Se", "4h", 0, 0.1678, 0.5], ["S", "4g", 0, 0.3335, 0]], "relaxed_in": "r²SCAN", "starting_structure": "a calculated one from the Alexandria database"}, "values": {"sites": null}, "ground_state": {"method": "r²SCAN", "program": "dft", "energy_above_hull_meV_per_atom": 1, "magnetic_order": "none"}, "notes_on_the_results": {"notes": ["The gradients are for atoms at rest. Vzz is the tensor's principal value of largest size, in 10²¹ V/m², and η its asymmetry. C_Q is the size of eQVzz/h, for ⁶⁹Ga, which has spin 3/2 and Q = +171 mb (Stone, IAEA, INDC(NDS)-0833, 2021). A site's number counts its element's sites in the structure's order. None is given as a value, since a gradient at Ga didn't settle.", "The gradient at Ga didn't settle, since its Vzz of about −0.38 changes by 0.14 on a coarser mesh of k-points.", "Vzz at other sites: Y1 −5.07, Y2 −5.18, Se1 +2.68 (with η = 0.89, so of unsure sign), Se2 +1.46, S +0.60.", "At another element's site that isn't called unsure, a coarser mesh of k-points may change the gradient by up to a quarter, or by 0.04 × 10²¹ V/m² where it is small."]}, "run_times": {"this_property": ["r²SCAN single point with electric field gradients, 2 runs (12 atoms): 15 s (288 k-points) and 29 s (9×9×9 k-mesh) on 16 vCPUs (AMD EPYC)."]}}